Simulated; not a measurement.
{"formula": "NbVPt6", "space_group": "P4/mmm", "property": "plasma frequency and Fermi velocity", "method": {"name": "r²SCAN", "program": "The DFT code and BoltzTraP2 26.3.1", "known_error": "In our tests on 28 metals, its plasma frequencies missed the measured ones by 13% in the median and were mostly too high, most of all in the magnets Fe and FeSn, at 1.7 and 2.6 times the measured."}, "notes": ["BoltzTraP2 interpolated the bands from 6912 irreducible k-points. The sums over the Fermi surface are at 300 K, without spin–orbit coupling. The plasma frequency is Drude's, unscreened. All electrons are taken to have one mean free path λ, which isn't calculated. Correlations that make electrons heavier are left out.", "These are the figures of the magnetic order that is given, and can change much with that order.", "The remaining notes are on the crystal's structure and ground state.", "r²SCAN can give a metal moments that are too large, or that the real one lacks, and can choose the wrong order."], "structure": {"cell": {"a": 3.948, "c": 7.869}, "sites": [["Nb", "1a", 0, 0, 0], ["V", "1b", 0, 0, 0.5], ["Pt", "1c", 0.5, 0.5, 0], ["Pt", "1d", 0.5, 0.5, 0.5], ["Pt", "4i", 0, 0.5, 0.2488]], "relaxed_in": "r²SCAN", "starting_structure": "a calculated one from the Alexandria database"}, "values": {"plasma_frequency_eV": 2.74, "rms_fermi_velocity_1e5_m_per_s": 3.02, "resistivity_times_mean_free_path_1e-16_ohm_m2": 24.8, "lowest_plasma_frequency_eV": 2.69, "highest_plasma_frequency_eV": 2.76, "resistivity_times_mean_free_path_along_best_axis_1e-16_ohm_m2": 23.9, "resistivity_times_mean_free_path_along_worst_axis_1e-16_ohm_m2": 25.2, "spin_polarisation_of_current_percent": 35}, "ground_state": {"method": "r²SCAN", "program": "dft", "energy_above_hull_meV_per_atom": 36, "magnetic_order": "ferromagnetic"}, "notes_on_the_results": {"notes": ["The plasma frequency is 2.76 eV in the ab plane and 2.69 along c, with a root mean square of 2.74.", "The resistivity times λ is 25.2 × 10⁻¹⁶ Ω m² in the ab plane and 23.9 along c, with a harmonic mean of 24.8.", "The mean plasma frequency is 2.25 eV for the majority spin and 1.56 eV for the minority spin, which add in squares. In these sums the two spins have 0.40 and 0.08 states per eV and atom, with root-mean-square velocities of 2.72 and 4.20 × 10⁵ m/s. With one relaxation time, the current's spin polarisation is 35%, in favour of the majority spin."]}, "run_times": {"this_property": ["r²SCAN single point with band energies, 28 runs (8 atoms, 784 k-points, spin-polarised): from 12 s (bands at 72 k-points) to 42 s (bands at 532 k-points) on 16 vCPUs, summing to 11 min.", "BoltzTraP2, band interpolation and Boltzmann transport, 5 runs (8 atoms): from 9 s (15 bands, 72 irreducible k-points) to 76 s (17 bands, 2,601 irreducible k-points) on 4 vCPUs (AMD EPYC), summing to 2.1 min.", "BoltzTraP2, band interpolation and Boltzmann transport (8 atoms, 17 bands, 6,912 irreducible k-points): 3.8 min on 32 vCPUs (Intel Xeon).", "Together these used 5.2 vCPU-hours."]}}